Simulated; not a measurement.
{"formula": "MnIr3", "space_group": "Cmmm", "property": "orbital make-up of the electronic states", "method": {"name": "r²SCAN, with Löwdin's projections of the states", "program": "our DFT code", "known_error": "In our tests on 61 crystals, our DFT code and VASP agreed within 0.05 eV on a centre and 1 point on a share nine times in ten, but another choice of orbitals often changes a share by 10 to 60% of itself, and typically moves a centre by 0.1 eV, or by 0.3 for an early metal's d and 0.7 for a metal's p."}, "notes": ["Our DFT code projects the states on free atoms' orbitals, made orthogonal by Löwdin's method, and our own script averages over energy, so counts and shares are approximate.", "A shell's centre is the mean energy of the middle 80% of its filled states, over all its element's atoms, and its marks are the means around their 10% and 90% points. Its count includes its share of the bonds, so a formally empty shell has one too.", "Energies are from the Fermi level, and states are counted down to −12 eV. A shell may have gaps between its marks, so its centre is a mean and needn't be a level. Weight in a distant band can pull a mark far out, and the centre too.", "Densities of states are of both spins, and are converged to about 5%, except beside narrow peaks and in dips. Those at the Fermi level are averaged over about 0.1 eV, so beside a steep edge they take in its tail.", "The rest of the states lies in shells that aren't named, such as most elements' outer s, or in no orbital, as between the atoms. Most metals' empty p shells aren't projected on, so their neighbours' counts and shares take in part of that weight.", "These states are calculated without spin–orbit coupling, which would split Ir 5d.", "The remaining notes are on the crystal's structure and ground state.", "A non-collinear magnetic order, of which none was calculated, may be lower.", "r²SCAN can give a metal moments that are too large, or that the real one lacks, and can choose the wrong order."], "caution": "The crystal's structure or ground state is in some doubt; see the notes after the results.", "structure": {"cell": {"a": 5.42, "b": 7.609, "c": 2.719}, "sites": [["Mn", "2a", 0, 0, 0], ["Ir", "2b", 0.5, 0, 0], ["Ir", "4f", 0.25, 0.25, 0.5]], "relaxed_in": "r²SCAN", "starting_structure": "a calculated one from the Alexandria database"}, "values": {"filled_shells": {"Mn 3d": {"electrons_per_atom": 5.6, "centre_eV": -3.08, "lower_mark_eV": -5.4, "upper_mark_eV": -1.0}, "Ir 5d": {"electrons_per_atom": 7.9, "centre_eV": -3.61, "lower_mark_eV": -6.4, "upper_mark_eV": -0.8}}, "states_at_the_fermi_level_per_eV_per_atom": 0.89, "mean_states_per_eV_per_atom_in_ranges_from_the_fermi_level": {"−1.5 to 0 eV": 0.98, "−0.3 to 0 eV": 0.86, "0 to 0.3 eV": 0.77, "0 to 1.5 eV": 0.73}, "shares_at_the_fermi_level_percent": {"Ir 5d": 77, "Mn 3d": 17, "the rest": 7}, "states_at_the_fermi_level_per_eV_per_atom_of_its_element": {"Mn 3d": 0.59, "Ir 5d": 0.91}}, "ground_state": {"method": "r²SCAN", "program": "our DFT code", "energy_above_hull_meV_per_atom": 10, "magnetic_order": "antiferromagnetic"}, "notes_on_the_results": {"notes": ["Within 1.5 eV of the Fermi level the density of states, per eV and atom and averaged over about 0.1 eV, is highest (1.19) at −1.25 eV. Within 1.5 eV of the Fermi level it is lowest (0.61) at +1.00 eV.", "The remaining notes are on the crystal's structure and ground state.", "In its magnetic order, a distortion shifts atoms by up to 0.02 Å, which is averaged out in the structure that is given."]}, "run_times": {"this_property": ["Our DFT code, r²SCAN single point with density of states (16 atoms, 8×8×8 k-mesh, 14×14×14 k-mesh for the density of states, spin-polarised): 2.0 min on 16 vCPUs (AMD EPYC)."]}}